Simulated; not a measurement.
{"formula": "KSb(CO3)2", "space_group": "C2/c", "property": "Mössbauer parameters", "of": {"nucleus": "121Sb"}, "method": {"name": "r²SCAN", "program": "dft", "known_error": "In our tests its isomer shifts missed 16 measured ones by 0.5 mm/s on average, and its quadrupole couplings missed 83 measured ones of various elements, three of them Sb's, by 10% in the median."}, "notes": ["The parameters are for atoms at rest. Velocities are for the γ ray of 37.13 keV. The coupling is eQVzz, for the ground level's tabulated quadrupole moment Q of −543 mb (Stone, IAEA, INDC(NDS)-0833, 2021).", "The isomer shift is against InSb, from the density at the nucleus by a straight line that is fitted to the measured shifts of 16 sites. In our tests that line put InSb itself at +0.47 mm/s, and not at zero. How well it ranks similar crystals hasn't been tested.", "Spin–orbit coupling is left out, which can move the gradients at and beside Sb. In our tests it moved some heavy elements' by next to nothing, and Bi's in Bi₂Se₃ by over half.", "The remaining notes are on the crystal's structure and ground state.", "The gap in r²SCAN is typically 20 to 30% too narrow, by our tests."], "values": {"sites": {"Sb": {"isomer_shift_mm_per_s": -7.86, "quadrupole_coupling_mm_per_s": 12.95, "Vzz_1e21_V_per_m2": -29.5, "asymmetry": 0.48, "Vzz_axis": "along b"}}}, "structure": {"cell": {"a": 9.124, "b": 10.011, "c": 7.429, "beta": 117.24}, "sites": [["K", "4e", 0, 0.1402, 0.25], ["Sb", "4e", 0, 0.5736, 0.25], ["C", "8f", 0.2207, 0.3903, 0.2958], ["O", "8f", 0.0742, 0.4073, 0.1324], ["O", "8f", 0.1937, 0.2095, 0.6785], ["O", "8f", 0.2462, 0.0114, 0.5763]], "relaxed_in": "r²SCAN", "starting_structure": "a guess, made by putting other elements into a known structure and scaling its cell"}, "ground_state": {"method": "r²SCAN", "program": "dft", "energy_above_hull_meV_per_atom": 28, "magnetic_order": "none"}, "notes_on_the_results": {"notes": ["By Löwdin's projections, Sb's valence shell holds 1.82 s and 1.61 p electrons, of which the p orbital along the axis of Vzz holds 0.67 electrons, and the two across it 0.47 each on average. These counts move charge from anions to cations, so they compare only between sites with like neighbours, and to about 0.03 electron. In our tests such counts followed large changes of a gradient, but not always those of about 10%. In a few test crystals an s electron was worth about −19 mm/s of shift, and a p electron +1."]}, "run_times": {"this_property": ["r²SCAN single point with electric field gradients (20 atoms, 144 k-points): 16 s on 16 vCPUs (Intel Xeon).", "r²SCAN single point (20 atoms, 144 k-points): 17 s on 16 vCPUs (Intel Xeon).", "Together these used 8.8 vCPU-minutes."]}}